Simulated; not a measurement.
{"formula": "C11H10ClNO3", "space_group": "P2_1", "property": "Bader charges", "method": {"name": "r²SCAN+rVV10, with Bader's analysis of the density", "program": "our DFT code", "known_error": "In our tests on over 100 crystals, our DFT code's and VASP's mean charges of an element differed by 0.01 e in the median, and by about 0.3 e at most, in perchlorates, where our DFT code's match a calculation with all the electrons."}, "notes": ["Sites are numbered by element in the order of the structure's list, and are given only where an element's atoms differ by 0.05 e or more.", "A Bader charge is not an oxidation state: in a salt it's usually smaller, and in an alloy it also counts how the atoms share the space.", "Our own script averages the atoms' charges, and gives any maximum of the density on a bond between two like atoms of a non-metal or metalloid to those atoms.", "The remaining notes are on the crystal's structure and ground state.", "In a crystal of molecules, the gap in r²SCAN+rVV10 was typically 35 to 45% narrower than by G₀W₀ in our tests."], "structure": {"cell": {"a": 6.237, "b": 7.153, "c": 11.607, "beta": 102.53}, "sites": [["C", "2a", 0.0251, 0, 0.0388], ["C", "2a", 0.0611, 0.5692, 0.4636], ["C", "2a", 0.1185, 0.9314, 0.1504], ["C", "2a", 0.1366, 0.9809, 0.9485], ["C", "2a", 0.1707, 0.0454, 0.6033], ["C", "2a", 0.3255, 0.8496, 0.1748], ["C", "2a", 0.343, 0.8928, 0.9683], ["C", "2a", 0.4107, 0.877, 0.7601], ["C", "2a", 0.4355, 0.8323, 0.0836], ["C", "2a", 0.4226, 0.3232, 0.3085], ["C", "2a", 0.4681, 0.8594, 0.8786], ["H", "2a", 0.0669, 0.667, 0.5355], ["H", "2a", 0.0596, 0.0347, 0.8626], ["H", "2a", 0.0639, 0.8677, 0.7158], ["H", "2a", 0.132, 0.4361, 0.4992], ["H", "2a", 0.1342, 0.5671, 0.9775], ["H", "2a", 0.1635, 0.6218, 0.4056], ["H", "2a", 0.3992, 0.799, 0.2625], ["H", "2a", 0.3665, 0.3066, 0.089], ["H", "2a", 0.4019, 0.2125, 0.4588], ["H", "2a", 0.4034, 0.268, 0.8985], ["O", "2a", 0.2255, 0.3399, 0.269], ["O", "2a", 0.3279, 0.131, 0.5791], ["O", "2a", 0.4887, 0.7499, 0.5879], ["N", "2a", 0.201, 0.925, 0.6955], ["Cl", "2a", 0.0287, 0.4467, 0.7392]], "relaxed_in": "r²SCAN+rVV10", "starting_structure": "a measured one from the Crystallography Open Database"}, "values": {"mean_charges_e": {"C": 0.32, "H": 0.18, "O": -1.25, "N": -1.35, "Cl": -0.25}, "charges_of_unlike_sites_e": {"C1": 0.01, "C2": -0.03, "C3": 0.03, "C4": -0.03, "C5": 1.49, "C6": 0.01, "C7": 0.0, "C8": 0.4, "C9": -0.04, "C10": 1.7, "C11": 0.0, "H1": 0.06, "H2": 0.08, "H3": 0.51, "H4": 0.06, "H5": 0.08, "H6": 0.07, "H7": 0.11, "H8": 0.09, "H9": 0.66, "H10": 0.07}, "mean_basin_volumes_Å3": {"C": 9.5, "H": 5.1, "O": 17.1, "N": 12.6, "Cl": 29.6}}, "ground_state": {"method": "r²SCAN+rVV10", "program": "our DFT code", "energy_above_hull_meV_per_atom": 239, "magnetic_order": "none"}, "notes_on_the_results": {"notes": ["The remaining notes are on the crystal's structure and ground state.", "Its volume ends 8% smaller than in the measured structure from which it began. The calculation leaves out thermal and zero-point expansion."]}, "run_times": {"this_property": ["Our DFT code, r²SCAN+rVV10 single point with Bader charges (52 atoms, 90 k-points): 28 s on 16 vCPUs (AMD EPYC)."]}}